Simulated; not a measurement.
{"formula": "Hf2Zr4Ti", "space_group": "C2/m", "property": "electric field gradients and quadrupole couplings", "method": {"name": "r²SCAN", "program": "dft", "known_error": "In our tests on 74 crystals, none a known magnet or with a U, 83 quadrupole couplings lay typically 10% from the measured ones, but small ones can be far off, and in four salts with nearly degenerate d orbitals Fe's Mössbauer splittings were mostly 1.6 to 3 times too large."}, "notes": ["The gradients are for atoms at rest. Vzz is the tensor's principal value of largest size. A coupling is the size of eQVzz/h, for the isotope's tabulated quadrupole moment Q (Stone, IAEA, INDC(NDS)-0833, 2021). A site's number counts its element's sites in the structure's order.", "Spin–orbit coupling is left out, which can move the gradients at and beside Hf. In our tests it moved some heavy elements' by next to nothing, and Bi's in Bi₂Se₃ by over half.", "The gradients are those of the magnetic state, whose order, uneven filling of the orbitals or slight distortion can give a site a gradient or an asymmetry that the structure's symmetry forbids. Where it makes a site's atoms differ, the largest is given. An NQR line leaves out the hyperfine field of that order, which would split it.", "The remaining notes are on the crystal's structure and ground state.", "r²SCAN can give a metal moments that are too large, or that the real one lacks, and can choose the wrong order."], "caution": "Some of these results are doubtful; see the notes after them.", "structure": {"cell": {"a": 10.513, "b": 3.19, "c": 9.325, "beta": 94.68}, "sites": [["Hf", "4i", 0.1425, 0, 0.5666], ["Zr", "4i", 0.2928, 0, 0.1399], ["Zr", "4i", 0.4289, 0, 0.7219], ["Ti", "2a", 0, 0, 0]], "relaxed_in": "r²SCAN", "starting_structure": "a calculated one from the Alexandria database"}, "values": {"sites": {"Hf": {"Vzz_1e21_V_per_m2": 4.46, "asymmetry": 0.54, "isotope": "177Hf", "quadrupole_coupling_size_MHz": 363, "highest_NQR_line_MHz": 75.4}, "Zr1": {"Vzz_1e21_V_per_m2": -0.54, "asymmetry": 0.1, "isotope": "91Zr", "quadrupole_coupling_size_MHz": 2.3, "highest_NQR_line_MHz": 0.689}, "Zr2": {"Vzz_1e21_V_per_m2": -2.04, "asymmetry": 0.3, "isotope": "91Zr", "quadrupole_coupling_size_MHz": 8.66, "highest_NQR_line_MHz": 2.56}, "Ti": {"Vzz_1e21_V_per_m2": -0.93, "asymmetry": 0.34, "Vzz_axis": "along b (towards a neighbouring Ti)", "isotope": "49Ti", "quadrupole_coupling_size_MHz": 5.57, "highest_NQR_line_MHz": 1.18}}}, "ground_state": {"method": "r²SCAN", "program": "dft", "energy_above_hull_meV_per_atom": 117, "magnetic_order": "antiferromagnetic"}, "notes_on_the_results": {"notes": ["At Hf, Zr1 and Zr2, a coarser mesh of k-points may change the gradient by up to a quarter, or by 0.04 × 10²¹ V/m² where it is small."]}, "run_times": {"this_property": ["r²SCAN single point with electric field gradients, 2 runs (14 atoms, spin-polarised): 2.1 min (315 k-points) and 4.9 min (648 k-points) on 16 vCPUs (Intel Xeon)."]}}